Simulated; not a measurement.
{"formula": "Hf6CoGa2", "space_group": "P-62m", "property": "Bader charges", "method": {"name": "r²SCAN, with Bader's analysis of the density", "program": "our DFT code", "known_error": "In our tests on over 100 crystals, our DFT code's and VASP's mean charges of an element differed by 0.01 e in the median, and by about 0.3 e at most, in perchlorates, where our DFT code's match a calculation with all the electrons."}, "notes": ["A Bader charge is not an oxidation state: in a salt it's usually smaller, and in an alloy it also counts how the atoms share the space.", "Our own script averages the atoms' charges, and gives any maximum of the density on a bond between two like atoms of a non-metal or metalloid to those atoms.", "Electrons between the atoms, as in an electride, count as an atom's unless the density has a maximum there.", "The values leave out spin–orbit coupling.", "The remaining notes are on the crystal's structure and ground state.", "r²SCAN puts the magnetic metals Cr, Fe and Co too low in energy beside many of their compounds, so one that has been made can seem unstable, most of all where that element is among its competing phases."], "caution": "The crystal's structure or ground state is in some doubt; see the notes after the results.", "structure": {"cell": {"a": 7.724, "c": 3.323}, "sites": [["Hf", "3f", 0.4011, 0, 0], ["Hf", "3g", 0.7514, 0, 0.5], ["Co", "1a", 0, 0, 0], ["Ga", "2d", "1/3", "2/3", 0.5]], "relaxed_in": "r²SCAN", "starting_structure": "a calculated one from the Materials Project"}, "values": {"mean_charges_e": {"Hf": 0.9, "Co": -2.18, "Ga": -1.62}, "mean_basin_volumes_Å3": {"Hf": 17.6, "Co": 20.0, "Ga": 23.1}}, "ground_state": {"method": "r²SCAN", "program": "our DFT code", "energy_above_hull_meV_per_atom": 11, "magnetic_order": "ferromagnetic", "kind_of_order_is_decided_in_this_method": false}, "notes_on_the_results": {"notes": ["The remaining notes are on the crystal's structure and ground state.", "The magnetic order is undecided, since the lowest states are too close to rank with confidence. DFT often gives a metal weak moments that the real one lacks, so this one's may not be real.", "The moments vanish in a run with spin–orbit coupling, so the magnetic order that is given may exist only without it."]}, "run_times": {"this_property": ["Our DFT code, r²SCAN single point with Bader charges (9 atoms, 735 k-points, spin-polarised): 7.7 min on 4 vCPUs (Intel Xeon)."]}}